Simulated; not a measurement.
{"material": "amorphous SiO₂/largely crystalline HfO₂ with an oxide layer of 75% P and 25% Ga", "family": "dipole layers between amorphous silica and largely crystalline hafnia", "design": {"dopant": "P", "codopant": "Ga", "share": 25}, "added_cations_1e14_per_cm2": {"Ga": 1.81, "P": 5.44}, "method": "Learned potentials made this structure. NEP89 quenched the two films, and PET-MAD relaxed them, and then, with every mass set to 25 u, melted the middle of the stack at 5000 K, held it at 3200 K for 4.5 ps, cooled it to 1400 K in 9 ps and then to 100 K, and relaxed it. r²SCAN at 500 eV (PAW, Γ point, dipole correction) then relaxed it for up to 12 steps, towards 0.12 eV/Å. Atoms tagged 0 stayed where the potentials put them, and those tagged 2 moved as one body. The undoped stacks' and crystalline oxides' values were calculated beforehand in the DFT code, with the same PAW files. A threshold shift is the vacuum step of a blank, which is the same stack with a layer of HfO₂, less this stack's. In trials with P alone, no chain of bonds joined the silica to the hafnia in 3 of 16 cells. The shift of such a cell is that of two separate faces with the oxide between them, and not of a bonded gate stack.", "check_against_measurements": "This method missed its check: for six elements, differences between mean shifts were 0.32 V off, where 0.25 was allowed and predicting no change gives 0.44. That supports a large change's direction, and not its size. The other quantities are unchecked. No measured shift was compared for Ga. No measured shift was compared for P.", "limits": "There is no silicon channel, gate metal or fixed charge, and the layer was put at the interface by hand. The potentials have no explicit long-range electrostatics. PET-MAD's energies favour large dipoles more than r²SCAN's do, so it probably exaggerates differences between layers. The slab's free faces can set its gap. The melt's height is fixed by an assumed volume for each oxide, which the added thickness mostly repeats.", "note": "This is one small glass. Its step scatters from glass to glass by 0.6 to 1.2 V, depending on the layer, so only the mean of many is a prediction. A state's shares are as the DFT code divides it among the atoms, and another division would give other shares.", "zero_of_the_shifts": "The blank only adds HfO₂ to HfO₂, which should shift nothing, yet its vacuum step lies 0.26 ± 0.05 V from that of the stack with no layer, for an unknown cause. So the zero of these shifts is unsure by about that much, and those from the blank were mostly more negative than the measured ones.", "threshold_shift_of_all_cells_V": {"mean": -0.287, "standard_error": 0.1, "cells": 124, "mean_from_the_stack_with_no_layer": -0.021}, "r2SCAN": {"vacuum_step_hafnia_less_silica_eV": -2.474, "slab_gap_eV": 3.241, "highest_filled_state_shares": {"O": 0.95, "Si": 0.0, "Hf": 0.03, "P": 0.01, "Ga": 0.01}, "lowest_empty_state_shares": {"O": 0.4, "Si": 0.0, "Hf": 0.59, "P": 0.01, "Ga": 0.0}, "threshold_shift_V": 1.523, "largest_force_left_eV_per_angstrom": 0.054, "dopants": {"Ga": {"effective_coordination_number": 3.85, "oxygen_bond_angstrom": 1.846, "share_of_its_oxygens_on_Si": 0.0, "share_of_its_oxygens_on_Hf": 0.71}, "P": {"effective_coordination_number": 3.89, "oxygen_bond_angstrom": 1.537, "share_of_its_oxygens_on_Si": 0.08, "share_of_its_oxygens_on_Hf": 0.83}}, "Si_O_Si_bridges": 46, "oxygens_on_one_Si": 4, "O_O_bonds": 0}, "structure_from_the_learned_potentials": {"cell_angstrom": [10.5, 10.5, 30.0], "elements": "O O O O Si O O Si O O O Si O O Si O O Si O O O O O O O O O O Si O Si O Si O O Si O Si O O O O Si O Si O O Si O O Si Si Si O O Si O O O O O Si Si O Si Si O Si Si Si O O O O O O O O O O Hf Hf Hf Hf Hf O Hf O O Hf Hf O O O O O O O O Hf O O O Hf Hf O Hf O O Hf Hf O Hf O O Hf O O O O O O Hf O O Hf Hf Hf O O Hf Hf Hf O Hf O O O O O O O O O O P O O O Ga P O O O P Ga P O O O O P P O O O O O O O", "tags": "01000010101100001000110010110110011101110110101010101000111111100011011021212121222121112212122222112212122111122221211112211211211122221111122111111111111111111111111111", "positions_angstrom": [[1.927, 1.31, 7.748], [8.121, 8.902, 12.909], [3.949, 4.829, 5.977], [0.362, 1.265, 5.627], [1.901, 1.433, 6.115], [4.692, 8.739, 5.493], [4.936, 4.127, 12.451], [2.369, 4.428, 6.107], [1.368, 1.524, 12.082], [0.579, 6.617, 7.551], [0.547, 6.558, 12.11], [5.066, 5.735, 12.666], [9.398, 4.539, 7.328], [5.057, 4.369, 8.178], [8.849, 8.543, 6.173], [2.846, 0.21, 5.601], [0.75, 9.483, 12.158], [0.757, 1.27, 8.865], [10.086, 7.746, 5.452], [2.122, 8.178, 5.972], [8.336, 9.635, 10.209], [8.799, 5.255, 11.566], [7.41, 8.107, 5.54], [7.438, 3.297, 8.553], [5.414, 2.78, 10.216], [5.612, 6.641, 6.787], [4.831, 7.919, 9.641], [2.424, 8.286, 10.539], [5.364, 5.053, 6.747], [0.539, 3.994, 11.932], [4.418, 2.924, 11.485], [6.166, 9.104, 7.611], [8.04, 3.655, 7.076], [2.932, 3.329, 11.014], [0.116, 5.255, 9.669], [8.879, 8.312, 9.391], [9.86, 1.13, 8.06], [0.323, 0.466, 12.712], [4.396, 1.39, 12.025], [0.724, 2.576, 9.773], [2.357, 2.89, 5.554], [6.547, 6.327, 12.35], [7.484, 6.008, 11.052], [6.804, 4.389, 6.266], [1.406, 2.863, 11.215], [1.598, 4.3, 7.563], [4.507, 9.221, 11.902], [5.981, 8.136, 6.303], [6.689, 0.292, 11.851], [1.528, 5.65, 5.352], [5.164, 0.113, 11.359], [9.491, 1.085, 6.473], [6.116, 3.859, 9.277], [8.904, 10.156, 6.021], [3.611, 9.394, 7.799], [0.962, 7.053, 6.034], [6.93, 2.121, 17.228], [10.403, 8.161, 9.905], [7.94, 7.17, 10.034], [1.064, 10.463, 9.758], [6.504, 5.108, 10.175], [8.135, 10.118, 11.763], [3.93, 7.98, 11.006], [8.875, 8.168, 7.747], [4.966, 9.235, 8.69], [0.256, 5.11, 8.066], [4.005, 6.552, 11.749], [10.395, 5.334, 11.291], [3.306, 9.262, 6.199], [1.036, 9.079, 10.599], [5.12, 10.493, 9.717], [8.444, 2.309, 6.253], [2.524, 6.556, 24.586], [2.441, 0.273, 20.935], [2.52, 1.306, 24.589], [5.495, 5.465, 20.957], [6.022, 8.996, 24.644], [2.838, 2.844, 20.801], [4.269, 1.346, 22.634], [9.952, 8.389, 14.534], [9.523, 5.184, 23.114], [4.272, 2.599, 24.218], [0.773, 7.848, 24.216], [4.608, 1.859, 16.669], [7.771, 7.849, 24.216], [10.268, 0.819, 17.118], [0.773, 6.847, 14.063], [9.702, 2.148, 20.748], [7.771, 1.348, 22.633], [0.772, 2.598, 24.217], [1.157, 1.842, 20.54], [2.523, 8.996, 24.648], [5.022, 10.303, 16.502], [0.774, 4.07, 22.828], [0.768, 1.347, 22.632], [2.522, 3.747, 24.646], [9.521, 6.553, 24.586], [7.769, 6.598, 22.631], [5.704, 7.984, 20.912], [10.163, 7.641, 20.9], [6.02, 6.555, 24.586], [9.522, 3.744, 24.639], [9.95, 5.579, 14.625], [2.524, 10.434, 23.119], [5.736, 4.221, 19.228], [6.022, 1.306, 24.589], [6.022, 5.185, 23.115], [0.411, 0.73, 14.277], [7.678, 3.698, 19.568], [8.545, 5.511, 19.156], [4.236, 1.409, 20.576], [7.772, 9.321, 22.828], [6.022, 10.435, 23.118], [9.523, 8.993, 24.639], [6.023, 3.746, 24.643], [7.492, 9.257, 19.871], [4.27, 6.596, 22.629], [8.785, 9.158, 17.958], [8.037, 9.808, 15.297], [5.738, 2.723, 20.674], [6.641, 5.755, 18.523], [4.272, 4.069, 22.829], [4.272, 7.847, 24.216], [4.411, 0.615, 18.646], [2.75, 7.731, 14.348], [7.772, 2.599, 24.217], [0.875, 1.78, 15.862], [8.386, 0.431, 17.019], [4.272, 9.319, 22.829], [0.697, 7.63, 19.242], [7.75, 1.936, 20.567], [2.45, 7.059, 18.0], [9.524, 10.434, 23.116], [0.776, 9.321, 22.83], [2.522, 5.184, 23.116], [7.772, 4.071, 22.827], [6.188, 0.153, 20.996], [3.509, 6.795, 20.135], [7.884, 0.64, 19.08], [9.614, 5.635, 21.016], [9.375, 9.547, 21.01], [9.522, 1.302, 24.589], [0.771, 6.595, 22.632], [7.684, 7.349, 14.872], [8.419, 7.454, 19.893], [8.439, 8.61, 14.44], [9.296, 0.669, 12.156], [3.557, 8.818, 18.058], [8.421, 2.056, 15.363], [10.052, 7.914, 17.612], [4.76, 6.845, 20.97], [5.826, 2.606, 15.168], [4.721, 6.066, 14.237], [6.016, 9.119, 18.449], [3.358, 6.45, 14.928], [8.524, 5.838, 15.65], [7.211, 2.847, 15.841], [1.362, 2.596, 18.613], [2.797, 1.627, 16.03], [1.956, 5.073, 18.225], [0.718, 3.694, 16.488], [0.926, 3.953, 17.995], [4.748, 9.743, 17.903], [1.09, 7.592, 16.686], [9.046, 6.383, 17.342], [7.442, 4.356, 15.944], [2.268, 5.412, 14.621], [10.112, 4.322, 18.634], [3.665, 6.541, 16.431], [4.526, 3.314, 17.985]]}, "structure_after_r2SCAN": {"cell_angstrom": [10.5, 10.5, 30.0], "elements": "O O O O Si O O Si O O O Si O O Si O O Si O O O O O O O O O O Si O Si O Si O O Si O Si O O O O Si O Si O O Si O O Si Si Si O O Si O O O O O Si Si O Si Si O Si Si Si O O O O O O O O O O Hf Hf Hf Hf Hf O Hf O O Hf Hf O O O O O O O O Hf O O O Hf Hf O Hf O O Hf Hf O Hf O O Hf O O O O O O Hf O O Hf Hf Hf O O Hf Hf Hf O Hf O O O O O O O O O O P O O O Ga P O O O P Ga P O O O O P P O O O O O O O", "tags": "01000010101100001000110010110110011101110110101010101000111111100011011021212121222121112212122222112212122111122221211112211211211122221111122111111111111111111111111111", "positions_angstrom": [[1.927, 1.31, 7.748], [8.13, 8.774, 12.741], [3.949, 4.829, 5.977], [0.362, 1.265, 5.627], [1.901, 1.433, 6.115], [4.692, 8.739, 5.493], [4.947, 4.08, 12.404], [2.369, 4.428, 6.107], [1.314, 1.53, 12.132], [0.579, 6.617, 7.551], [0.565, 6.577, 12.071], [5.064, 5.688, 12.589], [9.398, 4.539, 7.328], [5.057, 4.369, 8.178], [8.849, 8.543, 6.173], [2.846, 0.21, 5.601], [0.777, 9.445, 12.125], [0.757, 1.27, 8.865], [10.086, 7.746, 5.452], [2.122, 8.178, 5.972], [8.272, 9.628, 10.132], [8.806, 5.267, 11.561], [7.41, 8.107, 5.54], [7.438, 3.297, 8.553], [5.389, 2.736, 10.174], [5.612, 6.641, 6.787], [4.845, 7.904, 9.62], [2.421, 8.251, 10.475], [5.364, 5.053, 6.747], [0.54, 4.005, 11.928], [4.406, 2.878, 11.449], [6.166, 9.104, 7.611], [8.04, 3.655, 7.076], [2.914, 3.286, 11.013], [0.116, 5.252, 9.664], [8.859, 8.298, 9.372], [9.86, 1.13, 8.06], [0.293, 0.405, 12.666], [4.372, 1.351, 12.005], [0.706, 2.559, 9.792], [2.357, 2.89, 5.554], [6.531, 6.316, 12.301], [7.486, 5.988, 11.022], [6.804, 4.389, 6.266], [1.384, 2.849, 11.232], [1.598, 4.3, 7.563], [4.478, 9.172, 11.886], [5.981, 8.136, 6.303], [6.663, 0.24, 11.866], [1.528, 5.65, 5.352], [5.14, 0.067, 11.364], [9.491, 1.085, 6.473], [6.106, 3.832, 9.266], [8.904, 10.156, 6.021], [3.611, 9.394, 7.799], [0.962, 7.053, 6.034], [6.871, 1.976, 16.966], [10.376, 8.165, 9.896], [7.926, 7.142, 9.992], [1.072, 10.456, 9.75], [6.504, 5.06, 10.181], [8.102, 10.072, 11.689], [3.918, 7.941, 10.964], [8.875, 8.168, 7.747], [4.966, 9.235, 8.69], [0.256, 5.11, 8.066], [3.987, 6.502, 11.692], [10.401, 5.34, 11.281], [3.306, 9.262, 6.199], [1.042, 9.055, 10.559], [5.107, 10.481, 9.725], [8.444, 2.309, 6.253], [2.36, 6.263, 24.253], [2.292, -0.028, 20.601], [2.356, 1.014, 24.256], [5.303, 5.178, 20.612], [5.858, 8.703, 24.312], [2.626, 2.548, 20.494], [4.105, 1.053, 22.302], [9.855, 8.296, 14.491], [9.359, 4.892, 22.782], [4.108, 2.306, 23.886], [0.61, 7.555, 23.884], [4.583, 1.633, 16.309], [7.607, 7.556, 23.883], [10.208, 0.542, 17.035], [0.759, 6.8, 14.036], [9.553, 1.893, 20.434], [7.608, 1.056, 22.301], [0.609, 2.305, 23.884], [0.986, 1.517, 20.169], [2.359, 8.704, 24.315], [4.93, 10.052, 16.194], [0.61, 3.777, 22.496], [0.604, 1.054, 22.3], [2.359, 3.454, 24.313], [9.357, 6.26, 24.254], [7.606, 6.305, 22.299], [5.582, 7.69, 20.641], [10.014, 7.415, 20.621], [5.857, 6.262, 24.254], [9.359, 3.451, 24.307], [9.928, 5.486, 14.435], [2.361, 10.142, 22.787], [5.625, 3.963, 18.86], [5.858, 1.013, 24.256], [5.858, 4.892, 22.783], [0.324, 0.545, 14.248], [7.556, 3.472, 19.303], [8.422, 5.28, 18.862], [4.084, 1.15, 20.251], [7.608, 9.028, 22.496], [5.858, 10.142, 22.786], [9.359, 8.7, 24.307], [5.859, 3.454, 24.31], [7.331, 9.005, 19.544], [4.106, 6.303, 22.297], [8.623, 8.938, 17.695], [7.87, 9.686, 15.088], [5.561, 2.477, 20.332], [6.522, 5.521, 18.218], [4.108, 3.776, 22.496], [4.108, 7.554, 23.884], [4.321, 0.427, 18.31], [2.781, 7.665, 14.307], [7.609, 2.306, 23.884], [0.831, 1.572, 15.808], [8.321, 0.264, 16.793], [4.108, 9.026, 22.497], [0.546, 7.454, 18.974], [7.598, 1.708, 20.268], [2.329, 6.878, 17.784], [9.36, 10.142, 22.784], [0.612, 9.028, 22.497], [2.359, 4.891, 22.784], [7.608, 3.778, 22.495], [6.001, -0.12, 20.681], [3.361, 6.59, 19.829], [7.692, 0.415, 18.793], [9.473, 5.392, 20.702], [9.229, 9.332, 20.704], [9.359, 1.01, 24.256], [0.607, 6.303, 22.299], [7.603, 7.214, 14.687], [8.278, 7.223, 19.621], [8.349, 8.483, 14.279], [9.274, 0.602, 12.095], [3.352, 8.687, 17.771], [8.464, 1.884, 15.194], [9.924, 7.73, 17.323], [4.616, 6.574, 20.656], [5.871, 2.341, 14.829], [4.732, 5.99, 14.169], [5.818, 8.845, 18.184], [3.354, 6.348, 14.816], [8.444, 5.673, 15.381], [7.202, 2.655, 15.563], [1.262, 2.368, 18.25], [2.757, 1.409, 15.774], [1.815, 4.887, 18.033], [0.653, 3.544, 16.199], [0.817, 3.77, 17.714], [4.6, 9.531, 17.592], [0.978, 7.363, 16.422], [8.95, 6.182, 17.093], [7.391, 4.167, 15.633], [2.274, 5.324, 14.459], [9.976, 4.055, 18.338], [3.624, 6.349, 16.337], [4.419, 3.106, 17.592]]}, "run_times": ["melt and quench of 2 cells with the learned potential PET-MAD, 64 runs (170 atoms): 2,056 to 5,456 s each on 4 vCPUs (AMD EPYC, Intel Xeon).", "r²SCAN relaxation, 127 runs (170 atoms): 117 to 1,226 s each on 16 vCPUs (AMD EPYC, Intel Xeon).", "HSE06 single point, 4 runs (170 atoms): 515 to 1,251 s each on 16 vCPUs (AMD EPYC, Intel Xeon)."]}